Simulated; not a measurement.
{"formula": "MgRh4Ge6", "space_group": "I-42m", "property": "electric field gradients and quadrupole couplings", "method": {"name": "r²SCAN", "program": "dft", "known_error": "In our tests on 74 crystals, 83 quadrupole couplings of various elements lay typically 10% from the measured ones, and within 25% four times in five, though small ones can be far off."}, "notes": ["The gradients are for atoms at rest. Vzz is the tensor's principal value of largest size. A coupling is the size of eQVzz/h, for the isotope's tabulated quadrupole moment Q (Stone, IAEA, INDC(NDS)-0833, 2021). A site's number counts its element's sites in the structure's order."], "caution": "Some of these results are doubtful; see the notes after them.", "structure": {"cell": {"a": 6.438, "c": 9.051}, "sites": [["Mg", "2a", 0, 0, 0], ["Rh", "8i", 0.1895, 0.1895, 0.4193], ["Ge", "4c", 0, 0.5, 0], ["Ge", "8i", 0.1587, 0.1587, 0.7036]], "relaxed_in": "r²SCAN", "starting_structure": "a guess, made by putting other elements into another crystal's structure, and relaxing or resizing it with learned potentials"}, "values": {"sites": {"Mg": {"Vzz_1e21_V_per_m2": 1.8, "asymmetry": 0.0, "Vzz_axis": "along c", "isotope": "25Mg", "quadrupole_coupling_size_MHz": 8.65, "highest_NQR_line_MHz": 2.59}, "Rh": {"Vzz_1e21_V_per_m2": 3.47, "asymmetry": 0.98}, "Ge1": {"Vzz_1e21_V_per_m2": 19.1, "asymmetry": 0.44, "isotope": "73Ge", "quadrupole_coupling_size_MHz": 90.6, "highest_NQR_line_MHz": 14.9}, "Ge2": {"Vzz_1e21_V_per_m2": -15.5, "asymmetry": 0.29, "isotope": "73Ge", "quadrupole_coupling_size_MHz": 73.3, "highest_NQR_line_MHz": 12.1}}}, "ground_state": {"method": "r²SCAN", "program": "dft", "energy_above_hull_meV_per_atom": 14, "magnetic_order": "none"}, "notes_on_the_results": {"notes": ["At Rh, Ge1 and Ge2, a coarser mesh of k-points may change the gradient by up to a quarter, or by 0.04 × 10²¹ V/m² where it is small.", "Where the asymmetry is near 1, Vzz's sign and axis say little."]}, "run_times": {"this_property": ["r²SCAN single point with electric field gradients (11 atoms, 10×10×10 k-mesh): 18 s on 16 vCPUs (AMD EPYC).", "r²SCAN single point with electric field gradients (11 atoms, 8×8×8 k-mesh): 34 s on 4 vCPUs (AMD EPYC).", "Together these used 7.1 vCPU-minutes."]}}